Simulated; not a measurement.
{"formula": "Si2ON2", "space_group": "Cmc2_1", "property": "a dopant's or impurity's charge states, levels and formation energy", "of": {"defect": "H on O's site"}, "series": ["Guests on O's site in Si2ON2 (Cmc2_1)", "H on O's site in different crystals"], "results": {"r²SCAN": {"method": {"name": "r²SCAN supercell at one k-point, searched from several starting structures in PBEsol, corrected for its size, and set against HSE06's band edges, with the energies of the states that are stable or nearly so from a larger supercell of 160 atoms", "program": "VASP 6.6.1 for the supercells and the alignment of the band edges, and our DFT code for the host's permittivities, gap in HSE06 and competing phases, with our own scripts for the search, the relaxations and the size correction", "known_error": "As it's run here, 16 levels of single donors were 0.12 eV from measured ones on average, or 39% of their mean depth. It gave no value for 4 more, which may be the harder ones. The tests of the method as it's run here weren't blind: the calculation, and our rules for which values count, were refined after results on those cases had been seen, though nothing was fitted to them. With earlier builds and no larger supercell, a blind test missed our pass mark on 20 donors, whose depths were 0.15 eV from measured ones on average (75% of the mean depth). Formation energies were checked only for 8 interstitial 3d metals in Si, and were 0.43 eV (16%) from measured ones on average, and mostly too low.", "formation_energies": "They are VASP's, all lowered by 0.11 eV, which is our DFT code's difference from it on single points at a charge of +1, each with its own elements. That is because VASP's PAW files here are lighter."}, "values": {"host_band_gap_in_HSE06_eV": 6.62, "stable_charges": [1, -1], "further_charges_may_be_stable": true, "transition_levels": [{"charges": "+1/-1", "above_valence_band_eV": 3.77, "below_conduction_band_eV": 2.84}], "formation_energy_with_fermi_level_at_valence_band_top_eV": {"+1": -0.85, "0": 3.08, "-1": 6.7}, "formation_energy_with_fermi_level_in_mid_gap_eV": 2.46, "growth_for_these_energies": {"favours_the_defect": "most", "chemical_potentials_from_elements_at_0_K_eV": {"H": -0.71, "O": -4.66}, "in_equilibrium_with": ["H₂ gas at 1000 K and 1 bar", "elemental Si", "solid Si₃N₄ from the Materials Project"]}, "capture_of_a_carrier": {"charge_before": -1, "captures": "hole", "zero_phonon_line_eV": 3.62, "relaxation_energy_eV": 1.82, "mean_phonon_energy_meV": null, "huang_rhys_factor": null, "classical_barrier_to_nonradiative_capture_eV": null, "emission_peak_if_radiative_eV": 1.8, "emission_width_at_300_K_eV": null}}, "bader_charges": {"method": "Bader's partition of r²SCAN's density in our DFT code, on VASP's structures and spins, in units of e. They are usually much smaller than formal charges.", "by_the_cell's_charge": {"+1": {"guest": -0.74, "atom_that_it_replaces": -1.7, "nearest_neighbours": [{"element": "Si", "count": 2, "mean_charge": 3.11, "in_the_perfect_crystal": 3.26}]}, "−1": {"guest": -0.73, "atom_that_it_replaces": -1.7, "nearest_neighbours": [{"element": "Si", "count": 1, "mean_charge": 2.55, "in_the_perfect_crystal": 3.26}]}, "−2": {"guest": -0.72, "atom_that_it_replaces": -1.7, "nearest_neighbours": [{"element": "Si", "count": 1, "mean_charge": 2.54, "in_the_perfect_crystal": 3.26}]}}}, "second_code": {"method": "Our DFT code repeated the stable states in r²SCAN as single points on VASP's structures and spins, with its own PAW files and its own energies of the elements. It then searched each for a lower electronic state, with the spin free and the atoms held. The structures, the band edges, any change in a larger supercell and any hydrogen-like estimate are taken from the first calculation, so those aren't checked.", "levels_above_valence_band": {"(+1/−1)": {"VASP_eV": 3.77, "dft_eV": 3.79, "difference_as_percent_of_the_gap": 0.3}}, "formation_energy_from_the_elements_in_mid_gap": {"VASP_eV": 6.52, "dft_eV": 6.41, "difference_as_percent": -1.7}, "search_by_charge": {"+1": "It found no state more than 0.05 eV lower.", "−1": "It found no state more than 0.05 eV lower.", "−2": "It found no state more than 0.05 eV lower."}}, "g0w0": {"method": "Our DFT code ran G₀W₀ from r²SCAN, without spin–orbit coupling, on the host's own cell, with a k-mesh of 3×3×3, and on the defect's closed shells, with the supercell's 80 sites and one k-point. A closed shell's quasiparticle gives the level with the atoms held, and our own code corrects that for the cell's size, taking its charge as a point. VASP's energy of the relaxation that follows is added where an electron leaves, and subtracted where one arrives. A level that takes several electrons at once is the mean of its steps. These levels weren't converged in the cell's size or checked against measurements, and a d or f level can depend strongly on the functional from which G₀W₀ starts.", "host's_gap_eV": 7.62, "levels": {"(+1/−1)": {"r²SCAN's_level_as_percent_of_HSE06's_gap": 57, "G₀W₀'s_level_above_its_valence_band_eV": 4.28, "as_percent_of_its_gap": 56, "steps": [{"from_charge": 1, "to_charge": 0, "G₀W₀'s_level_with_the_atoms_held_eV": 5.43, "r²SCAN's_relaxation_energy_eV": 0.91, "change_in_a_larger_supercell_eV": 0.01}, {"from_charge": -1, "to_charge": 0, "G₀W₀'s_level_with_the_atoms_held_eV": 2.23, "r²SCAN's_relaxation_energy_eV": 1.82, "change_in_a_larger_supercell_eV": -0.01}]}}}}, "HSE06": {"method": {"name": "HSE06 supercell at one k-point, with the atoms relaxed from where r²SCAN left them after a search in PBEsol, and corrected for its size, with r²SCAN's changes of energy in a larger supercell of 160 atoms", "program": "Our DFT code, after the semilocal runs in VASP 6.6.1, with our own scripts for the search, the relaxations and the size correction", "known_error": "As it's run here, 19 levels of single donors were 0.10 eV from measured ones on average, or 32% of their mean depth. It gave no value for 1 more, which may be the harder ones. The tests of the method as it's run here weren't blind: the calculation, and our rules for which values count, were refined after results on those cases had been seen, though nothing was fitted to them. With an earlier build of VASP, no larger supercell and the atoms held, a blind test missed our pass mark on 20 donors, whose depths were 0.13 eV from measured ones on average (59% of the mean depth)."}, "values": {"host_band_gap_eV": 6.6, "stable_charges": [1, -1], "further_charges_may_be_stable": true, "transition_levels": [{"charges": "+1/-1", "above_valence_band_eV": 3.73, "below_conduction_band_eV": 2.86}]}}, "DD-RSH-CAM": {"method": {"name": "DD-RSH-CAM supercell at one k-point, with the atoms relaxed from where r²SCAN left them after a search in PBEsol, and corrected for its size, with r²SCAN's changes of energy in a larger supercell of 160 atoms", "program": "Our DFT code, after the semilocal runs in VASP 6.6.1, with our own scripts for the search, the relaxations and the size correction", "known_error": "As it's run here, 20 levels of single donors were 0.15 eV from measured ones on average, or 50% of their mean depth, and mostly too deep. The tests of the method as it's run here weren't blind: the calculation, and our rules for which values count, were refined after results on those cases had been seen, though nothing was fitted to them. With an earlier build of VASP, no larger supercell and the atoms held, a blind test missed our pass mark on 17 donors, whose depths were 0.19 eV from measured ones on average (79% of the mean depth)."}, "values": {"host_band_gap_eV": 8.13, "stable_charges": [1, 0, -1], "further_charges_may_be_stable": true, "transition_levels": [{"charges": "+1/0", "above_valence_band_eV": 4.86, "below_conduction_band_eV": 3.27}, {"charges": "0/-1", "above_valence_band_eV": 4.93, "below_conduction_band_eV": 3.2}], "capture_of_a_carrier": {"charge_before": 0, "captures": "hole", "zero_phonon_line_eV": 4.86, "relaxation_energy_eV": 0.93, "mean_phonon_energy_meV": 96, "huang_rhys_factor": 9.6, "classical_barrier_to_nonradiative_capture_eV": 4.17, "emission_peak_if_radiative_eV": 3.93, "emission_width_at_300_K_eV": 0.72}}}}, "agreement": "The functionals r²SCAN, HSE06 and DD-RSH-CAM agree that this defect can turn positive (a donor level) or negative (an acceptor level), but not on its charges: in r²SCAN and HSE06 it is stable at a charge of +1 and −1; in DD-RSH-CAM at +1, 0 and −1. A level counts here however deep it is, and needn't dope the crystal. Further charges may be stable in each. The one level that can be compared is (+1/−1): r²SCAN and HSE06 put it 57% and 57% of the way up their gaps, and differ by under 1% of the gap. These results aren't independent: the hybrids start from r²SCAN's structures and spins, or from each other's, and try no other charge, and r²SCAN takes HSE06's band edges.", "formation_energy_from_the_elements_in_mid_gap": {"about": "The guest comes from its element at 0 K, and any atom that it replaces returns to its own, so no compound limits their chemical potentials. The Fermi level is in the middle of HSE06's gap, and each method has its own lowest charge there. The elements have r²SCAN's structures and magnetic orders in each method, but for weak moments and moves worth under 0.05 eV, and any change that r²SCAN found in a larger supercell is added in each. Unless it's noted otherwise, the r²SCAN and rev-vdW-DF2 values are VASP's, shifted by our DFT code's difference from it on single points in r²SCAN. The HSE06 value comes from the same code and supercells as its levels, with no dispersion forces. The rev-vdW-DF2 value comes from single points in VASP on r²SCAN's structures and spins, at each charge within 0.5 eV of the lowest in r²SCAN. HSE06's and rev-vdW-DF2's formation energies haven't been checked against measurements.", "r²SCAN": {"program": "VASP, shifted towards our DFT code", "charge": 1, "energy_eV": 6.41}, "HSE06": {"program": "our DFT code", "charge": 1, "energy_eV": 6.37, "by_charge_with_fermi_level_at_valence_band_top_eV": {"+1": 3.07, "−1": 10.54}}, "rev-vdW-DF2": {"program": "VASP, shifted towards our DFT code", "charge": 1, "energy_eV": 6.25}, "agreement": {"on_the_sign": "they agree", "spread_eV": 0.16, "spread_as_percent_of_the_mean_size": 3}}, "explaining_quantities": {"about": "These are for the first supercell, and the charges that came out stable, except those whose energy is only an estimate. Each functional relaxes from the last one's structure, and stops once it's predicted to gain under 8 meV more (16 in r²SCAN, after its first step), so distances may be a few hundredths of an Å off its own minimum, or still the last one's. One k-point can split bonds that should be equal, by as much as 6% for a soft centre in a narrow gap, and so a splitting of that size doesn't show a real distortion. A guest's move off its site may be false too. Orbitals are Kohn–Sham ones at the supercell's one k-point, which misses the band edges, and count from that functional's own valence-band top with no correction for the cell's charge, so they aren't transition levels. The nearest atoms needn't all be bonded.", "host_band_edges_on_r²SCAN's_structure_with_the_mean_potentials_aligned": {"r²SCAN": {"valence_band_top_eV": 0.0, "conduction_band_bottom_eV": 5.63}, "HSE06": {"valence_band_top_eV": -0.72, "conduction_band_bottom_eV": 5.9}}, "host_static_permittivity_in_r²SCAN_principal_values": [5.4, 6.1, 6.5], "r²SCAN": {"moments_and_shares": "within VASP's atomic spheres", "nearest_atoms_of_the_replaced_atom_Å": {"Si": [1.62, 1.63]}, "by_charge": {"+1": {"no_atom_moved_in_this_functional": true, "nearest_atoms_Å": {"Si": [1.69, 1.7]}, "guest_off_its_site_Å": 0.18, "largest_move_of_a_host_atom_Å": 0.11, "the_cell's_moment_μB": 0, "highest_filled_orbital": {"eV": -0.2, "percent_on_the_guest": 0}, "lowest_empty_orbital": {"eV": 3.77, "percent_on_the_guest": 4}}, "-1": {"nearest_atoms_Å": {"Si": [1.56], "N": [2.37]}, "guest_off_its_site_Å": 1.55, "largest_move_of_a_host_atom_Å": 0.52, "the_cell's_moment_μB": 0, "highest_filled_orbital": {"eV": 1.52, "percent_on_the_guest": 29}, "lowest_empty_orbital": {"eV": 5.47, "percent_on_the_guest": 0}}, "-2": {"is_settled": false, "nearest_atoms_Å": {"Si": [1.58, 2.34]}, "guest_off_its_site_Å": 1.5, "largest_move_of_a_host_atom_Å": 0.57, "the_cell's_moment_μB": 1, "moment_on_the_guest_μB": 0.0, "highest_filled_orbital": {"eV": 4.53, "percent_on_the_guest": 0}, "lowest_empty_orbital": {"eV": 5.8, "percent_on_the_guest": 0}}}}, "HSE06": {"moments_and_shares": "Hirshfeld's and Voronoi's, in our DFT code", "nearest_atoms_of_the_replaced_atom_Å": {"Si": [1.62, 1.62]}, "by_charge": {"+1": {"nearest_atoms_Å": {"Si": [1.7, 1.71]}, "guest_off_its_site_Å": 0.17, "largest_move_of_a_host_atom_Å": 0.12, "the_cell's_moment_μB": 0, "highest_filled_orbital": {"eV": -0.22, "percent_on_the_guest": 0}, "lowest_empty_orbital": {"eV": 4.77, "percent_on_the_guest": 25}}, "-1": {"nearest_atoms_Å": {"Si": [1.56], "N": [2.38]}, "guest_off_its_site_Å": 1.57, "largest_move_of_a_host_atom_Å": 0.53, "the_cell's_moment_μB": 0, "highest_filled_orbital": {"eV": 1.59, "percent_on_the_guest": 31}, "lowest_empty_orbital": {"eV": 6.35, "percent_on_the_guest": 4}}, "-2": {"is_settled": false, "nearest_atoms_Å": {"Si": [1.57, 2.35]}, "guest_off_its_site_Å": 1.51, "largest_move_of_a_host_atom_Å": 0.57, "the_cell's_moment_μB": 1, "moment_on_the_guest_μB": 0.01, "highest_filled_orbital": {"eV": 4.94, "percent_on_the_guest": 4}, "lowest_empty_orbital": {"eV": 6.64, "percent_on_the_guest": 4}}}}, "DD-RSH-CAM": {"moments_and_shares": "Hirshfeld's and Voronoi's, in our DFT code", "nearest_atoms_of_the_replaced_atom_Å": {"Si": [1.61, 1.61]}, "by_charge": {"+1": {"nearest_atoms_Å": {"Si": [1.72, 1.73]}, "guest_off_its_site_Å": 0.14, "largest_move_of_a_host_atom_Å": 0.14, "the_cell's_moment_μB": 0, "highest_filled_orbital": {"eV": -0.24, "percent_on_the_guest": 0}, "lowest_empty_orbital": {"eV": 6.46, "percent_on_the_guest": 25}}, "0": {"nearest_atoms_Å": {"Si": [1.71, 1.72]}, "guest_off_its_site_Å": 0.05, "largest_move_of_a_host_atom_Å": 0.14, "the_cell's_moment_μB": 1, "moment_on_the_guest_μB": 0.07, "highest_filled_orbital": {"eV": 3.93, "percent_on_the_guest": 25}, "lowest_empty_orbital": {"eV": 7.49, "percent_on_the_guest": 23}}, "-1": {"nearest_atoms_Å": {"Si": [1.56], "N": [2.37]}, "guest_off_its_site_Å": 1.61, "largest_move_of_a_host_atom_Å": 0.52, "the_cell's_moment_μB": 0, "highest_filled_orbital": {"eV": 1.94, "percent_on_the_guest": 30}, "lowest_empty_orbital": {"eV": 8.1, "percent_on_the_guest": 4}}, "-2": {"is_settled": false, "nearest_atoms_Å": {"Si": [1.58, 2.38]}, "guest_off_its_site_Å": 1.56, "largest_move_of_a_host_atom_Å": 0.58, "the_cell's_moment_μB": 1, "moment_on_the_guest_μB": 0.01, "highest_filled_orbital": {"eV": 5.38, "percent_on_the_guest": 5}, "lowest_empty_orbital": {"eV": 8.35, "percent_on_the_guest": 5}}, "-3": {"is_settled": false, "nearest_atoms_Å": {"Si": [1.53], "N": [2.5]}, "guest_off_its_site_Å": 1.98, "largest_move_of_a_host_atom_Å": 1.77, "the_cell's_moment_μB": 0, "highest_filled_orbital": {"eV": 3.66, "percent_on_the_guest": 6}, "lowest_empty_orbital": {"eV": 8.75, "percent_on_the_guest": 1}}}}}, "structure": {"host": {"relaxed_in": "r²SCAN", "relaxed_by": "our DFT code", "cell": {"a": 8.885, "b": 5.501, "c": 4.856}, "sites": [["Si", "8b", 0.1768, 0.1507, 0], ["O", "4a", 0, 0.2111, 0.0515], ["N", "8b", 0.2182, 0.1241, 0.6551]], "starting_structure": "a measured one from the Crystallography Open Database"}, "defect_in_r²SCAN": {"supercell_vectors_Å": [[8.885, -5.501, 0.0], [-8.885, -5.501, 0.0], [0.0, -5.501, -9.712]], "the_16_nearest_atoms_from_the_guest_by_charge_Å": {"+1": [["Si", -1.67, -0.21, -0.18], ["Si", 1.68, -0.2, -0.18], ["N", 1.95, -1.68, 0.6], ["N", -1.95, -1.69, 0.6], ["N", 1.92, -0.3, -1.84], ["N", -1.93, -0.31, -1.84], ["N", -2.4, 1.1, 0.61], ["N", 2.4, 1.1, 0.61], ["O", 0.0, -2.15, -2.32], ["O", 0.0, -2.17, 2.48], ["Si", 1.58, -1.83, 2.29], ["Si", -1.58, -1.84, 2.29], ["Si", 1.57, -1.84, -2.59], ["Si", -1.57, -1.84, -2.6], ["N", 1.92, -0.31, 3.03], ["N", -1.92, -0.31, 3.03]], "-1": [["Si", -0.71, -1.3, 0.5], ["N", -1.91, -0.28, 1.38], ["N", -1.4, -1.67, -1.11], ["Si", 1.74, -1.61, 0.64], ["N", -2.09, 1.09, -1.08], ["O", 0.41, 2.06, -1.59], ["Si", -2.38, 1.19, 0.62], ["Si", -2.38, -0.45, -1.81], ["N", 2.27, -1.71, -1.04], ["N", 2.73, -0.32, 1.37], ["Si", -1.17, 2.33, -1.82], ["N", -1.52, 2.49, 1.36], ["N", 2.88, 1.04, -1.05], ["Si", 3.25, 1.16, 0.62], ["Si", 2.0, 2.3, -1.81], ["N", -1.47, -2.98, 1.32]], "-2, not settled": [["Si", -0.67, -1.34, 0.49], ["Si", 1.57, -1.65, 0.55], ["N", -2.03, -0.32, 1.27], ["N", -1.45, -1.67, -1.18], ["N", -2.15, 1.07, -1.17], ["O", 0.37, 2.03, -1.7], ["Si", -2.46, 1.15, 0.52], ["N", 2.69, -0.36, 1.25], ["N", 2.28, -1.74, -1.16], ["Si", -2.43, -0.48, -1.9], ["N", -1.58, 2.46, 1.26], ["Si", -1.22, 2.31, -1.91], ["N", 2.85, 1.02, -1.17], ["Si", 3.2, 1.12, 0.51], ["Si", 1.95, 2.28, -1.91], ["N", 2.32, 2.41, 1.26]]}}}, "notes": {"on all the methods": ["Charges from +1 to −3 were calculated, in a supercell of 80 atoms whose images lie 10.4 Å apart. There, at one mean-value k-point, away from Γ, VASP relaxed 76 defect structures with PBEsol, and then, with r²SCAN, the best at each charge that the defect held. A relaxation stops, often at its first step in the second functional, once it is predicted to gain under 4 meV more in the first or 8 meV in the second (16 after its first step), and that gain is counted. One that runs out of steps may have up to 50 meV left. The size correction (after Kumagai and Oba) uses a static permittivity of 5.4 to 6.5 by axis. Of the structures in PBEsol, 52 began from random distortions, at charges of +1, 0, −1, −2 and −3. Where PBEsol left other forms near the best there, the lowest few were relaxed in r²SCAN too. Last, six in PBEsol began from the best structure of a nearby charge. That stage found no clearly lower state that is counted.", "Only the nearest neighbours are listed, so longer bonds may be left out.", "Every value leaves out spin–orbit coupling, which in r²SCAN hardly changes the host's gap.", "The host was relaxed with its symmetry kept. On a coarser k-mesh that both codes took, VASP's gap with the supercell's PAW files differs from our DFT code's in HSE06 by +0.005 eV (+0.1%), and in DD-RSH-CAM by +0.015 eV (+0.2%).", "DD-RSH-CAM's share of exact exchange comes from the electronic permittivity in r²SCAN, and wasn't made self-consistent. Fitted to the screening in the random-phase approximation on r²SCAN's bands, its inverse range is 1.41 Å⁻¹.", "The search can still miss a lower structure. In 91 settled defects of a random sample, twelve further random starting structures at each charge that they held lowered the least energy at some Fermi level by over 0.1 eV in 11, in r²SCAN's first supercell. The median of those falls was 0.4 eV (17% of the gap), and the largest 1.9 eV. Counting unstable charges too, 27 of 424 states fell by over 0.1 eV. This record's values include no such further random structures.", "To scale any error here, 0.1 eV is 1.5% of this crystal's gap in HSE06. The tests and other runs of ours that the methods' notes cite mostly used earlier builds of the programs."], "on r²SCAN": ["Aligned by the mean electrostatic potential, HSE06's valence-band top lies 0.72 eV below r²SCAN's, and its conduction-band bottom 0.27 eV above r²SCAN's, whose gap is 5.63 eV with the supercell's settings. Unless it is said below, a deep level stays put while those edges move, so its depth changes by that edge's shift.", "With r²SCAN, VASP also relaxed the states that are stable or nearly so in a larger supercell, of 160 atoms whose images lie 13.2 Å apart, and corrected them likewise. That changed their energies by −0.02 eV at +1, −0.02 eV at 0, −0.03 eV at −1, −0.03 eV at −2 and −0.01 eV at −3. The results include those changes, while the structures and the relaxation that follows a capture are the first cell's. Any other charge takes the change of the nearest one that was repeated. Counting from the valence-band top, the first cell alone gave (+1/−1) at 3.78 eV; (−1/−2) at 6.43 eV. Not all of that is settled.", "The level (+1/−1) takes more than one electron at once (negative U), and there the charge 0 lies 0.15 eV higher.", "At a charge of +1, it has 2 Si at 1.70 Å, where O had 2 Si at 1.62 Å. At a charge of −1, it has 1 Si at 1.56 Å, where O had 2 Si at 1.62 Å (of which 1 Si is now 2.46 Å away), and lies 1.6 Å off the site. At a charge of −2, with one unpaired electron and 52% of the atoms' spin on two Si and one N, it has 1 Si at 1.58 Å, where O had 2 Si at 1.62 Å (of which 1 Si is now 2.34 Å away), and lies 1.5 Å off the site.", "At a charge of −3 it or the atoms near it can rearrange, but the best such structure that was found misses being stable by 0.23 eV where it comes nearest: it has 1 Si at 1.52 Å, where O had 2 Si at 1.62 Å (of which 1 Si is now 2.65 Å away), and lies 1.9 Å off the site, and one Si atom has moved 1.7 Å off its site.", "At a charge of −1 the defect can capture a hole from the valence-band top, which frees 3.62 eV. The atoms then rearrange, by 5.2 amu^½ Å in mass-weighted distance, and give 1.82 eV to phonons, so the emission peaks at 1.80 eV. Of that relaxation, 0.28 eV is the correction for the cell's size, mostly for the ions' polarisation beyond it. The motion and its forces are only those within the cell. An atom moves by 1.5 Å or more, even to the nearest copy of the final structure. Any error in HSE06's gap passes into these energies. So this capture's relaxation probably includes a step from one well to another, which one pair of parabolas doesn't describe, and no phonon energy, Huang–Rhys factor, barrier or width is given. This capture is at the level (0/−1), 3.62 eV above the valence-band top and 3.00 eV below the conduction-band bottom. That isn't among the levels above, since the state at a charge of 0 misses being stable by 0.15 eV where it comes nearest. In that state, with one unpaired electron and 65% of the atoms' spin on two Si, it has 2 Si at 1.69 Å, where O had 2 Si at 1.62 Å. The hole is taken from its band's edge, though by this method it first traps itself in this crystal, by 0.26 eV, which would lower the zero-phonon line by as much. In our tests of an earlier version of this method in GaN, emission peaks were 0.15 to 0.9 eV too low, or 4 to 26% of its gap.", "A charge more negative than −1 would be unusual for this defect, and isn't counted. Its last electrons may be trapped on the host's atoms beside it. Whether a charge more negative than −1 is stable isn't known, since that turns on an energy that this method can't give.", "These numbers aren't settled, and are only for information. With the Fermi level at the valence-band top, the formation energy came out at 13.12 eV at a charge of −2 and 19.97 eV at −3. Counted from the valence-band top, the runs put the level (−1/−2) at 6.43 eV.", "H₂, N₂ and O₂ are taken as no richer than at 1000 K and 1 bar, and all else is at 0 K. With the Fermi level less than 0.85 eV above the valence-band top its energy is below zero, so it would form until it had pushed the Fermi level back.", "HSE06 often makes so wide a gap too narrow, by a few tenths of an eV or, in the widest, by over 2 eV, so levels may lie further from one edge or both than is given, and one just inside the true gap may be missed. The edges' error also passes into the formation energies of charged states, and of those with a shallow or localised carrier.", "The chemical potentials rest on energies at 0 K in r²SCAN, by our DFT code, of the elements, the host and any competing phases, each relaxed within its symmetry and searched for lower magnetic states in small cells. Those phases were picked from lists of known and predicted crystals by earlier calculations and learned potentials' estimates, so one may have been missed. Unmeasured cells that seem to be only the host with a little of the guest weren't counted.", "Between the charges +1 and −1 this H's Bader charge changes by only 0.01 e, so the carriers that make that difference probably lie mostly on the host's atoms.", "Between the charges −1 and −2 this H's Bader charge changes by only 0.01 e, so the carriers that make that difference probably lie mostly on the host's atoms."], "on HSE06": ["Our DFT code then relaxed the perfect cell and five of the defect's structures in HSE06, on the same lattice. The perfect cell's atoms hardly moved. The valence-band top and the gap of 6.60 eV are HSE06's by our DFT code for the crystal's own cell, whose atoms were relaxed likewise, but on a k-mesh and with its symmetry kept. That narrowed the gap by 0.02 eV.", "The study in r²SCAN has these doubts. A charge more negative than −1 would be unusual for this defect, and isn't counted. Its last electrons may be trapped on the host's atoms beside it. Whether a charge more negative than −1 is stable isn't known, since that turns on an energy that this method can't give. The hybrid started only from its structures, so a level beside a charge of −2 isn't settled here either.", "At each structure's end our DFT code searched for a lower electronic state, with the net spin free. The atoms were held in that search, so it can miss a state that is lower only once they have moved. For the states that count it found none more than 0.03 eV lower.", "With r²SCAN, VASP also relaxed the states that are stable or nearly so in a larger supercell, of 160 atoms whose images lie 13.2 Å apart, and corrected them likewise. That changed their energies by −0.02 eV at +1, −0.02 eV at 0, −0.03 eV at −1, −0.03 eV at −2 and −0.01 eV at −3. HSE06 wasn't run in that cell, and its energies at those charges are given the same changes. Any other charge takes the change of the nearest one that was repeated.", "As the Fermi level rises through the gap, the defect's charge seems to go from +1 to −1, then −2. (+1/−1) lies 3.73 eV above the valence-band top and 2.86 eV below the conduction-band bottom. It takes more than one electron at once (negative U), and there the charge 0 lies 0.15 eV higher. (−1/−2) isn't settled, and came out 6.43 eV above the valence-band top and 0.16 eV below the conduction-band bottom.", "Counting from the valence-band top, the study from r²SCAN's energies, in HSE06's gap of 6.62 eV on r²SCAN's structure, has (+1/−1) at 3.77 eV; (−1/−2) at 6.43 eV. Not all of that study's levels are settled.", "At a charge of +1, it has 2 Si at 1.71 Å, where O had 2 Si at 1.62 Å. At a charge of −1, it has 1 Si at 1.56 Å, where O had 2 Si at 1.62 Å (of which 1 Si is now 2.48 Å away), and lies 1.6 Å off the site. At a charge of −2, with one unpaired electron and 52% of the atoms' spin on two Si, it has 1 Si at 1.57 Å, where O had 2 Si at 1.62 Å (of which 1 Si is now 2.35 Å away), and lies 1.5 Å off the site.", "At a charge of −3 it can rearrange, but the best such structure that was found misses being stable by 0.18 eV where it comes nearest: it has 1 Si at 1.52 Å, where O had 2 Si at 1.62 Å (of which 1 Si is now 2.66 Å away), and lies 1.9 Å off the site, and one Si atom has moved 1.7 Å off its site.", "The defect's own relaxation in HSE06 gained 0.01 eV at +1, 0.01 eV at 0, 0.01 eV at −1, 0.01 eV at −2 and 0.02 eV at −3.", "The following capture's numbers are only for information, and aren't settled, since one of its two states isn't counted as stable. At a charge of −1 the defect can capture a hole from the valence-band top, which frees 3.58 eV. The atoms then rearrange, by 5.3 amu^½ Å in mass-weighted distance, and give 2.09 eV to phonons, so the emission peaks at 1.49 eV. Of that relaxation, 0.28 eV is the correction for the cell's size, mostly for the ions' polarisation beyond it. The motion and its forces are only those within the cell. An atom moves by 1.5 Å or more, even to the nearest copy of the final structure. Any error in HSE06's gap passes into these energies. So this capture's relaxation probably includes a step from one well to another, which one pair of parabolas doesn't describe, and no phonon energy, Huang–Rhys factor, barrier or width is given. This capture is at the level (0/−1), 3.58 eV above the valence-band top and 3.01 eV below the conduction-band bottom. That isn't among the levels above, since the state at a charge of 0 misses being stable by 0.15 eV where it comes nearest. In that state, with one unpaired electron and 56% of the atoms' spin on two Si, it has 2 Si at 1.70 Å, where O had 2 Si at 1.62 Å.", "That near the conduction-band bottom, and at so high a charge, (−1/−2) may not lie in the gap at all, given the error of the correction for the cell's size.", "HSE06 often makes so wide a gap too narrow, by a few tenths of an eV or, in the widest, by over 2 eV, so levels may lie further from one edge or both than is given, and one just inside the true gap may be missed."], "on DD-RSH-CAM": ["Our DFT code then relaxed the perfect cell and five of the defect's structures in DD-RSH-CAM, on the same lattice. The perfect cell's atoms moved by up to 0.09 Å, which gained 0.27 eV, and the defect's structures were given the same moves beforehand. The valence-band top and the gap of 8.13 eV are DD-RSH-CAM's by our DFT code for the crystal's own cell, whose atoms were relaxed likewise, but on a k-mesh and with its symmetry kept. That narrowed the gap by 0.09 eV. DD-RSH-CAM's share of exact exchange falls from 100% at short range to 31% at long range, which is the inverse of the crystal's electronic permittivity, and is half way between at 0.3 Å.", "The study in r²SCAN has these doubts. A charge more negative than −1 would be unusual for this defect, and isn't counted. Its last electrons may be trapped on the host's atoms beside it. Whether a charge more negative than −1 is stable isn't known, since that turns on an energy that this method can't give. The hybrid started only from its structures, so a level beside a charge of −2 isn't settled here either.", "At each structure's end our DFT code searched for a lower electronic state, with the net spin free. The atoms were held in that search, so it can miss a state that is lower only once they have moved. For the states that count it found none more than 0.03 eV lower.", "With r²SCAN, VASP also relaxed the states that are stable or nearly so in a larger supercell, of 160 atoms whose images lie 13.2 Å apart, and corrected them likewise. That changed their energies by −0.02 eV at +1, −0.02 eV at 0, −0.03 eV at −1, −0.03 eV at −2 and −0.01 eV at −3. DD-RSH-CAM wasn't run in that cell, and its energies at those charges are given the same changes. Any other charge takes the change of the nearest one that was repeated.", "As the Fermi level rises through the gap, the defect's charge seems to go from +1 to 0, then −1, then −2, then −3. (+1/0) lies 4.86 eV above the valence-band top and 3.27 eV below the conduction-band bottom. (0/−1) lies 4.93 eV above the valence-band top and 3.20 eV below the conduction-band bottom. (−1/−2) isn't settled, and came out 7.58 eV above the valence-band top and 0.55 eV below the conduction-band bottom. (−2/−3) isn't settled, and came out 7.76 eV above the valence-band top and 0.37 eV below the conduction-band bottom.", "Counting from the valence-band top, the study from r²SCAN's energies, in HSE06's gap of 6.6 eV, has (+1/−1) at 3.77 eV; (−1/−2) at 6.43 eV. That puts (+1/−1) 2.84 eV and (−1/−2) 0.19 eV below HSE06's conduction-band bottom. Not all of that study's levels are settled.", "At a charge of +1, it has 2 Si at 1.73 Å, where O had 2 Si at 1.61 Å. At a charge of 0, with one unpaired electron and 57% of the atoms' spin on two Si, it has 2 Si at 1.71 Å, where O had 2 Si at 1.61 Å. At a charge of −1, it has 1 Si at 1.56 Å, where O had 2 Si at 1.61 Å (of which 1 Si is now 2.51 Å away), and lies 1.6 Å off the site. At a charge of −2, with one unpaired electron and 53% of the atoms' spin on two Si, it has 1 Si at 1.58 Å, where O had 2 Si at 1.61 Å (of which 1 Si is now 2.38 Å away), and lies 1.6 Å off the site. At a charge of −3, it has 1 Si at 1.53 Å, where O had 2 Si at 1.61 Å (of which 1 Si is now 2.68 Å away), and lies 2.0 Å off the site, and one Si atom has moved 1.8 Å off its site.", "The defect's own relaxation in DD-RSH-CAM gained 0.04 eV at +1, 0.02 eV at 0, 0.04 eV at −1, 0.05 eV at −2 and 0.10 eV at −3.", "At a charge of 0 the defect can capture a hole from the valence-band top, which frees 4.86 eV. The atoms then move, by 1.9 amu^½ Å in mass-weighted distance, and give 0.93 eV to phonons, so the emission peaks at 3.93 eV. Of that relaxation, 0.29 eV is the correction for the cell's size, mostly for the ions' polarisation beyond it. The motion and its forces are only those within the cell. By the forces that set off that motion, the phonons' mean energy is 96 meV, and so the Huang–Rhys factor is 9.6. That makes the band 0.70 eV wide at half its height in the cold, and 0.72 eV at 300 K. The two states' parabolas cross 4.2 eV up, which is the classical barrier to capture without light. Any error in DD-RSH-CAM's gap passes into these energies. Stiff modes rule the phonons' mean energy, so the Huang–Rhys factor is a lower bound. This hybrid's light, as it's calculated here, wasn't checked against measurement.", "The charge 0 is stable by only 0.03 eV, which is within this method's error, so it may not be stable at all. In our tests on oxides of Zn, Cd or main-group metals, DD-RSH-CAM's gap was usually wider than the measured one, in nine of them by 0.7 eV on average. So this gap may be too wide, and levels may lie nearer one edge or both than is given.", "At a charge of −3 it has moved so far that it is really an interstitial beside a vacancy."]}, "run_times": ["HSE06 single point, with a search for lower states, in our DFT code (80 atoms): 199 s on 8 vCPUs (AMD EPYC).", "HSE06 relaxation, with a search for lower states, in our DFT code (80 atoms): 94 s on 8 vCPUs (AMD EPYC).", "HSE06 band edges of the host in our DFT code (10 atoms): 11 s on 16 vCPUs (AMD EPYC).", "HSE06 relaxation of the host's own cell in our DFT code (10 atoms): 100 s on 8 vCPUs (Intel Xeon).", "HSE06 band edges of the host in our DFT code (10 atoms): 27 s on 8 vCPUs (Intel Xeon).", "HSE06 relaxation, with a search for lower states, in our DFT code, 5 runs (80 atoms): 13 to 20 s each on one H200.", "DD-RSH-CAM single point, with a search for lower states, in our DFT code (80 atoms): 254 s on 8 vCPUs (AMD EPYC).", "DD-RSH-CAM relaxation, with a search for lower states, in our DFT code (80 atoms): 207 s on 8 vCPUs (AMD EPYC).", "DD-RSH-CAM band edges of the host in our DFT code (10 atoms): 16 s on 16 vCPUs (AMD EPYC).", "DD-RSH-CAM relaxation of the host's own cell in our DFT code (10 atoms): 52 s on 8 vCPUs (AMD EPYC).", "DD-RSH-CAM band edges of the host in our DFT code (10 atoms): 79 s on 8 vCPUs (Intel Xeon).", "DD-RSH-CAM relaxation, with a search for lower states, in our DFT code, 5 runs (80 atoms): 20 to 40 s each on one H200.", "HSE06 single point, with a search for lower states, in our DFT code (80 atoms): 13 s on one H200.", "DD-RSH-CAM single point, with a search for lower states, in our DFT code (80 atoms): 10 s on one H200.", "HSE06 single point of a reference in our DFT code, 2 runs (2 atoms): 5 to 10 s each on 8 vCPUs (AMD EPYC).", "r²SCAN single point, with a search for lower states, in our DFT code, 4 runs (80 atoms): 33 to 64 s each on 8 vCPUs (AMD EPYC).", "r²SCAN single point of a reference in our DFT code, 2 runs (2 atoms): 4 to 9 s each on 8 vCPUs (AMD EPYC).", "G₀W₀ of the host in our DFT code (10 atoms): 10 s on 16 vCPUs (AMD EPYC).", "G₀W₀ of a doped supercell in our DFT code, 2 runs (80 atoms): 111 to 113 s each on 16 vCPUs (Intel Xeon)."]}